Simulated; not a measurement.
{"film": "amorphous In–Ga–Zn oxide (In:Ga:Zn = 1:4:1)", "defect": "an added O₂ molecule", "series": "O₂ molecules in amorphous In–Ga–Zn oxide (In:Ga:Zn = 1:4:1), from site to site", "method": "Plane-wave PAW DFT in our DFT code, at the one k-point (¼, ¼, ¼) and at the film's own fixed lattice. r²SCAN found the structures, with the middle of a smooth cutoff at 330 eV in the searches and then at 540 eV. HSE06, DD-PBE0 and HISS are single points at those structures, at 510 eV. DD-PBE0 has 1/ε∞ = 0.294 of exact exchange, by the film's calculated ε∞, and HISS is a double range-separated hybrid. An even number of electrons was relaxed without spin, and then tested for a lower magnetic state in r²SCAN, but not in the hybrids. \"HSE06, relaxed\" is no single point, but has each structure converged again in HSE06. At each charge DFT relaxed starting structures about the site. Where a first round of those gave a form of the wanted sort, with an even number of electrons, a learned potential proposed more. The lowest form of that sort was taken, which needn't be the lowest in the cell. Where hops were searched, it then settled, step by step, into any lower minimum that it reaches with its charge kept, either over less than 0.2 eV or, if that minimum is no hop away, by a way no higher than its lowest hop. The film wasn't annealed about it. The two added O stay bonded: as a molecule at 0, a superoxide at −1 and a peroxide at −2. Unlike other even forms, the molecule was relaxed with spin, as a triplet, and has to keep at least 1.4 of its spin of 2 on its own atoms. Two separate added O may lie lower, and so may the charge −4, as two oxide ions. The first starts lay within about 3.5 Å of the chosen O, and were followed wherever they relaxed to. No dispersion correction was added, which would lower a molecule's energy in the film. Its turning and rattling are treated as harmonic vibrations, which is crude in a wide void. A hop moves the defect by over 1.5 Å, or changes which anions are bonded to each other. It keeps its charge all the way, and in r²SCAN has a barrier back of at least 0.15 eV. Ways on which the charge leaves for a band weren't aimed at, and don't count. A hop may only cross the void that it's in, and leaving that can take several times as much, so the lowest doesn't show how mobile it is. It starts beside its cell's widest void, so the barriers to leaving that are probably higher than those between narrower places. Only the triplet's moves to other voids were aimed at, and at most sites only to those in which the molecule has at least 1.6 of its spin. That shuts out narrow voids, and any where it shares its spin with the film's O. A way counts if it keeps 1.4 at every minimum, though it may have less at a saddle. Splitting, or bonding to the film's O as a singlet, may be easier. A hop's barrier is r²SCAN's highest saddle over the start, with no zero-point energy or correction for images. Where it has several, those within 0.1 eV of that one were tested too, and some lower ones, as where its prefactor is large. Its rate adds the waiting time over any of them that lengthens the wait by a quarter or more in some method. An untested one may still be the slowest. A rate is along that one way, and counts no time in any minimum but the start. A hop's end may fall further. A single hop may be undone, so these aren't the activation energies of diffusion. Climbing-image nudged elastic bands (NEBs) ran towards the likeliest neighbouring minima. A saddle was sought at each hump, and any that converged was relaxed down both sides, until saddles, or NEBs with no hump, joined the two ends, or a few rounds had run. The lowest hops found are given, with each sort of end in turn. Rates are from harmonic transition-state theory with quantum modes and no thermal expansion, times Skodje and Truhlar's tunnelling factor for a parabolic barrier. A prefactor is one saddle's rate divided by exp(−barrier/kT), so it includes the zero-point energy, which the barrier leaves out. Every method's rate has r²SCAN's prefactor, in which any other mode within 15 cm⁻¹ of zero counts as 15. The modes are the whole cell's, at the lower cutoff. Structures and charges are r²SCAN's. A way that was still unjoined after a few rounds of NEBs was dropped, unless those put it under every joined hop, in which case more were run. In, Ga and Zn count as bonded to O, F or N within 2.65, 2.35 and 2.5 Å, and to Cl within 0.35 more. Two anions are bonded within 2.1 Å, or 2.3 with Cl. A metal's count of O leaves out an added O₂. Its bond to O is broken or made if it passes that length by 0.15 Å on both sides.", "film's_making": "The film is modelled by 8 cubic, periodic and stoichiometric cells of 174 atoms, with no surface and no hydrogen of their own. A learned potential cooled each from a melt, at 10 K/ps from 1,900 to 700 K, at no pressure. r²SCAN relaxed the cells to zero pressure, though a cube keeps a shear stress of about 1 GPa, and aged them: it put a vacancy (neutral, and +2) or a proton at each O, or a hydride beside each metal atom, relaxed, undid that and relaxed again, and kept any form that was over 0.04 eV lower with no O–O or metal–metal bond. A wider search can still find lower ones. A sputtered or ALD film isn't made so, and its structure may differ.", "known_errors": "At 14 sites of seven such defects in two compositions, r²SCAN's search was repeated with about twice the starts and paths. Two, of F and Cl in an O's place, found lower starts and hadn't ended. Of the others' 14 lowest barriers, eight stayed within 0.05 eV, and six fell, by 3 to 23%, so a lower hop is often missed. Converged again in cells four times as large, in r²SCAN at the lower cutoff, 13 barriers moved by 0.06 eV (root mean square; 4% of their mean), and one of them by about 20%. Another, which moves 26 atoms, didn't converge there. At the same structures, 94 r²SCAN barriers, none of them O₂'s, differed in VASP by 0.05 eV (root mean square; 4% of their mean), and the oxide ion's by 9%. Against the RPA at the same structures, 131 barriers of F, Cl, N₂ and the oxide ion differed by 8% in r²SCAN, 4% in HSE06, 5% in DD-PBE0 and 14% in HISS (root mean squares, over their mean of 1.3 eV). These defects' prefactors weren't tested, and nor was the harmonic approximation.", "lab_check": "We know of no measured barrier or rate that is surely this defect's, so these values are unchecked.", "cell": {"atoms": "In12 Ga48 Zn12 O102", "side_Å": 13.08, "film's_density_g/cm³": 5.53}, "site": "cell 6, site 122, an O that was chosen beside its cell's widest void", "charges": [{"charge": "0", "start": {"it_is": "a triplet O₂ molecule", "bonds": ["O–O at 1.204 Å"], "its_anions": [{"atom": "O", "its_metals_(and_how_many_O_each_has)": "none", "Bader_charge_e": -0.03, "spin": 0.96}, {"atom": "O", "its_metals_(and_how_many_O_each_has)": "none", "Bader_charge_e": -0.03, "spin": 0.95}]}, "other_charges'_lowest_forms,_with_electrons_at_the_conduction_edge": {"−1": {"away_Å": 1.1, "over_this_start,_with_that_move_but_no_barrier_eV": {"r²SCAN": 0.13, "HSE06": -0.1, "DD-PBE0": -0.6, "HISS": -0.6, "HSE06, relaxed": -0.13}}, "−2": {"away_Å": 4.1, "over_this_start,_with_that_move_but_no_barrier_eV": {"r²SCAN": -0.56, "HSE06": -0.71, "DD-PBE0": -1.6, "HISS": -1.31, "HSE06, relaxed": -0.77}}}, "search": "12 relaxations at neighbouring places, 7 NEBs and 2 saddles, some of which may be the same", "hops": [{"hop": "O₂ moves to another place", "its_move_Å": 5.1, "saddles_on_the_way": 1, "film's_change": {"furthest_move": "O by 5.89 Å", "move_over_0.5_Å": "3 O and 1 Ga", "bonds_broken": "1 Ga–O", "bonds_made": "1 Ga–O"}, "saddle": {"its_unstable_mode_moves_most": "O", "bonds": ["O–O at 1.239 Å"], "its_anions": [{"atom": "O", "its_metals_(and_how_many_O_each_has)": "Ga at 2.33 Å (4 O), Zn at 2.41 Å (4 O)", "Bader_charge_e": -0.09, "spin": 0.84}, {"atom": "O", "its_metals_(and_how_many_O_each_has)": "Zn at 2.29 Å (4 O)", "Bader_charge_e": -0.13, "spin": 0.84}], "moving_O's_metals": "Zn at 2.29 Å (4 O)", "atoms_within_3.5_Å_of_the_moving_O_xyz": "O 0.00 0.00 0.00; O -0.50 0.14 1.13; Zn 1.62 1.27 1.00; O -1.58 -1.56 -0.62; O 1.73 -0.74 1.59; Ga -2.49 0.04 -0.08; O 0.77 2.47 -0.50; O -2.07 1.83 0.16; Ga 1.91 -2.09 0.34; O 2.87 1.01 -0.46; In -1.45 -0.95 -2.64; Ga -0.92 3.09 -0.61; O 0.55 -3.24 -0.46; O 2.58 -1.89 -1.33; Ga 2.07 2.05 -1.87", "imaginary_wavenumber_cm⁻¹": 108}, "end": {"it_is": "a triplet O₂ molecule", "bonds": ["O–O at 1.240 Å"], "its_anions": [{"atom": "O", "its_metals_(and_how_many_O_each_has)": "Zn at 2.32 Å (4 O)", "Bader_charge_e": -0.12, "spin": 0.85}, {"atom": "O", "its_metals_(and_how_many_O_each_has)": "In at 2.44 Å (5 O)", "Bader_charge_e": -0.2, "spin": 0.71}]}, "end_over_the_start_eV": {"r²SCAN": 1.7, "HSE06": 2.06, "DD-PBE0": 2.12, "HISS": 2.27}, "barrier_eV": {"r²SCAN": 2.96, "HSE06": 3.23, "DD-PBE0": 3.25, "HISS": 3.35, "HSE06, relaxed": 3.2}, "barrier's_range_across_methods": {"eV": 0.4, "percent_of_their_mean": 12}, "zero-point_change_eV": 0.02, "rates": {"100 °C": {"prefactor_THz": 0.55, "log10_of_the_rate_per_second": {"r²SCAN": -28.2, "HSE06": -31.9, "DD-PBE0": -32.2, "HISS": -33.6, "HSE06, relaxed": -31.5}, "range_in_decades": 5.3}, "250 °C": {"prefactor_THz": 0.54, "log10_of_the_rate_per_second": {"r²SCAN": -16.8, "HSE06": -19.4, "DD-PBE0": -19.6, "HISS": -20.6, "HSE06, relaxed": -19.1}, "range_in_decades": 3.8}, "400 °C": {"prefactor_THz": 0.53, "log10_of_the_rate_per_second": {"r²SCAN": -10.4, "HSE06": -12.5, "DD-PBE0": -12.6, "HISS": -13.4, "HSE06, relaxed": -12.3}, "range_in_decades": 3.0}}, "notes": ["At the end, relaxing in HSE06 led to another structure, with a move of 0.7 Å, so that has no value."]}], "notes": ["In r²SCAN, HSE06, DD-PBE0, HISS and relaxed HSE06, another charge's lowest form lies under the top of every hop that was found, so it may sooner change its charge in a film that has free electrons. Doing so in place may take more."]}], "note_on_the_runs": "A run of rough relaxations has up to four, with the time of all and the steps of the longest.", "run_times": ["rough r²SCAN relaxations of a search, in our DFT code, 3 runs (176 atoms): 1,244 to 2,884 s each on 8 vCPUs (AMD EPYC 9755, Intel Xeon).", "rough r²SCAN bands, with their saddles and descents, in our DFT code, 7 runs (176 atoms): 821 to 7,155 s each on 8 vCPUs (AMD EPYC, Intel Xeon).", "r²SCAN saddle search and single point, in our DFT code (176 atoms): 795 s on 16 vCPUs (Intel Xeon).", "single points in HSE06, DD-PBE0, HISS, with the search for lower states, in our DFT code, 2 runs (176 atoms): 282 to 329 s each on one H100.", "HSE06 saddle search and single point, in our DFT code (176 atoms): 96 s on one H100.", "r²SCAN relaxation and single point, in our DFT code (176 atoms): 815 s on 16 vCPUs (Intel Xeon).", "HSE06 relaxation and single point, in our DFT code (176 atoms): 81 s on one H100.", "the whole cell's rough r²SCAN force constants, by finite differences, in our DFT code, 2 runs (176 atoms): 338 to 383 s each on one H100."]}